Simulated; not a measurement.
{"formula": "NaAgPbF6", "space_group": "P4_2nm", "property": "band gap", "method": {"name": "HSE06, without phonons or spin–orbit coupling, but for the values that name the coupling", "program": "dft", "known_error": "In our tests on 80 compounds of Cu or Ag, HSE06 missed the measured gap by 0.35 eV on average, and was usually too narrow."}, "notes": ["The change that spin–orbit coupling makes to the gap is from HSE06 made self-consistent with it.", "In our tests on five halides of Tl or Pb, HSE06's gap with the coupling was 0.4 to 1.0 eV narrower than the measured one."], "values": {"band_gap_eV": 2.04, "gap_type": "indirect", "valence_top_at": "X", "conduction_bottom_at": "Γ", "least_direct_gap_eV": 2.21, "least_direct_gap_at": "Γ", "band_gap_with_spin_orbit_eV": 2.0, "least_direct_gap_with_spin_orbit_eV": 2.16}, "structure": {"cell": {"a": 5.215, "c": 10.57}, "sites": [["Na", "2a", 0, 0, 0], ["Ag", "2a", 0, 0, 0.3304], ["Pb", "2a", 0, 0, 0.6643], ["F", "4c", 0.1836, 0.1836, 0.8156], ["F", "4c", 0.1945, 0.1945, 0.5208], ["F", "4c", 0.2171, 0.2171, 0.1584]], "relaxed_in": "r²SCAN", "starting_structure": "a calculated one from the Alexandria database"}, "ground_state": {"method": "r²SCAN", "program": "dft", "energy_above_hull_meV_per_atom": 20, "band_gap_eV": 0.8, "band_gap_with_spin_orbit_eV": 0.77, "magnetic_order": "none"}, "run_times": {"this_property": ["HSE06 single point with band energies, 2 runs (18 atoms): 16 s (16 k-points, bands at 1 k-point) and 19 s (75 k-points, bands at 7 k-points) on 16 vCPUs (AMD EPYC).", "HSE06+SOC single point with band energies (18 atoms, 16 k-points, bands at 1 k-point): 89 s on 32 vCPUs (Intel Xeon).", "Together these used 57 vCPU-minutes."]}}